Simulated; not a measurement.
{"formula": "K2BeSi4O10", "space_group": "P2_1/c", "property": "band gap", "method": {"name": "HSE06, without phonons or spin–orbit coupling, but for the values that name the coupling", "program": "dft"}, "notes": ["Coordinates of k are in the reciprocal axes of the conventional cell."], "values": {"band_gap_eV": 6.57, "gap_type": "indirect, but nearly direct", "valence_top_at": "zone-boundary point k = (0.5, 0, −0.5)", "conduction_bottom_at": "Γ", "least_direct_gap_eV": 6.59, "least_direct_gap_at": "Γ", "band_gap_with_spin_orbit_eV": 6.57}, "structure": {"cell": {"a": 6.963, "b": 9.742, "c": 15.048, "beta": 113.83}, "sites": [["K", "4e", 0.1068, 0.076, 0.3656], ["K", "4e", 0.135, 0.124, 0.0904], ["Be", "4e", 0.1518, 0.6334, 0.6944], ["Si", "4e", 0.2971, 0.0743, 0.8349], ["Si", "4e", 0.3325, 0.7353, 0.0655], ["Si", "4e", 0.3527, 0.7166, 0.3696], ["Si", "4e", 0.439, 0.0477, 0.6705], ["O", "4e", 0.0747, 0.0634, 0.8382], ["O", "4e", 0.1773, 0.6755, 0.5946], ["O", "4e", 0.1816, 0.7346, 0.2625], ["O", "4e", 0.2526, 0.7401, 0.9471], ["O", "4e", 0.2761, 0.0789, 0.7217], ["O", "4e", 0.3276, 0.5144, 0.7565], ["O", "4e", 0.3293, 0.5716, 0.0896], ["O", "4e", 0.4226, 0.2141, 0.8874], ["O", "4e", 0.4374, 0.1865, 0.607], ["O", "4e", 0.4423, 0.5591, 0.3893]], "relaxed_in": "r²SCAN", "starting_structure": "a calculated one from the Materials Project"}, "ground_state": {"method": "r²SCAN", "program": "dft", "energy_above_hull_meV_per_atom": 0, "band_gap_eV": 5.48, "magnetic_order": "none"}, "notes_on_the_results": {"notes": ["Spin–orbit coupling doesn't change the gap in r²SCAN on this structure, and so is taken not to change HSE06's."], "on_the_method": {"known_error": "In our tests on 19 crystals other than halides to which it gave over 6 eV, HSE06 missed the measured gap, mostly an edge of absorption, by 0.65 eV on average, and was usually too narrow."}}, "run_times": {"this_property": ["HSE06 single point with band energies (68 atoms, 6 k-points, bands at 7 k-points): 43 s on 32 vCPUs (AMD EPYC).", "r²SCAN+SOC single point with band energies (68 atoms, 12 k-points, with a search for the band edges over many further k-points): 1.9 min on 16 vCPUs (Intel Xeon).", "Together these used 53 vCPU-minutes.", "Of these, the runs added for a study of the band edges with spin–orbit coupling (methods run: r²SCAN+SOC) used 30 vCPU-minutes.", "A calculation may also rest on runs that weren't added for it."]}}